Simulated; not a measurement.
{"formula": "RbKTe", "space_group": "F-43m", "property": "band gap", "method": {"name": "HSE06, without phonons or spin–orbit coupling, but for the values that name the coupling", "program": "dft", "known_error": "In our tests on 150 semiconductors to which it gave 1 to 4 eV, HSE06 missed the measured gap by 0.3 eV on average, and was up to about 1 eV too narrow in ionic ones."}, "notes": ["The change that spin–orbit coupling makes to the gap is from HSE06 made self-consistent with it.", "In our tests on 16 gaps under 4 eV, HSE06 with the coupling was 0.2 eV narrower than measured on average, and it can be 1 eV narrower in an ionic crystal."], "values": {"band_gap_eV": 2.84, "gap_type": "indirect", "valence_top_at": "X", "conduction_bottom_at": "Γ", "least_direct_gap_eV": 2.98, "least_direct_gap_at": "Γ", "band_gap_with_spin_orbit_eV": 2.63, "least_direct_gap_with_spin_orbit_eV": 2.76}, "structure": {"cell": {"a": 8.311}, "sites": [["Rb", "4a", 0, 0, 0], ["K", "4b", 0.5, 0.5, 0.5], ["Te", "4c", 0.25, 0.25, 0.25]], "relaxed_in": "r²SCAN+rVV10", "starting_structure": "a calculated one from the Open Quantum Materials Database"}, "ground_state": {"method": "r²SCAN+rVV10", "program": "dft", "energy_above_hull_meV_per_atom": 36, "band_gap_eV": 2.36, "band_gap_with_spin_orbit_eV": 2.17, "magnetic_order": "none"}, "notes_on_the_results": {"notes": ["The remaining notes are on the crystal's structure and ground state.", "The crystal lies 36 meV per atom above another structure of this formula, one built by analogy in space group Pnma."]}, "run_times": {"this_property": ["HSE06 single point (3 atoms, 4×4×4 k-mesh): 8 s on 16 vCPUs (Intel Xeon).", "HSE06 single point with band energies (3 atoms, 3×3×3 k-mesh, bands at 1 k-point): 7 s on 16 vCPUs (Intel Xeon).", "HSE06+SOC single point with band energies (3 atoms, 3×3×3 k-mesh, bands at 1 k-point): 20 s on 16 vCPUs (Intel Xeon).", "Together these used 9.3 vCPU-minutes."]}}